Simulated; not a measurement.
{"formula": "CuAlTe2", "space_group": "I-42d", "property": "point defect", "of": {"defect": "N on Te's site"}, "method": {"name": "HSE06 supercell at one k-point, with the atoms held where r²SCAN+rVV10 left them after a search in PBEsol, and corrected for its size", "program": "VASP 6.6.1, with our DFT code for the band gap and the permittivities, and pydefect 0.10.1 for the correction", "known_error": "Only two deep acceptors' levels were checked, which were 0.06 and 0.13 eV deeper than measured."}, "notes": ["Charges from +1 to −1 were calculated, in a supercell of 48 atoms whose images lie 11.2 Å apart. There, at one mean-value k-point, away from Γ, VASP relaxed eight defect structures with PBEsol, and then, with r²SCAN+rVV10, the best at each charge that the defect held. A relaxation stops, often at its first step in the second functional, once it is predicted to gain under 4 meV more in the first or 8 meV in the second, and that gain is counted. One that runs out of steps may have up to 50 meV left. The size correction (after Kumagai and Oba) uses a static permittivity of 9.9 to 10.3 by axis.", "Only the nearest neighbours are listed, so longer bonds may be left out.", "A shallow level's depth isn't the hybrid's own, since the model takes its mass and permittivity from the study in r²SCAN.", "The remaining notes are on the crystal's structure and ground state.", "r²SCAN+rVV10 puts Cu's and Ag's filled d levels too high, so such a compound's gap is typically 0.6 to 1.1 eV too narrow, and can close.", "With spin–orbit coupling a gap in r²SCAN+rVV10 is usually too narrow, so it needn't be nearer the real one than the gap without."], "caution": "Some of these results are doubtful; see the notes after them.", "structure": {"cell": {"a": 6.014, "c": 11.955}, "sites": [["Cu", "4a", 0, 0, 0], ["Al", "4b", 0, 0, 0.5], ["Te", "8d", 0.2408, 0.25, 0.125]], "relaxed_in": "r²SCAN+rVV10", "starting_structure": "a calculated one from the Materials Project"}, "values": {"host_band_gap_eV": 2.26, "stable_charges": [0, -1], "transition_levels": [{"charges": "0/-1", "above_valence_band_eV": 0.06, "below_conduction_band_eV": 2.21, "kind": "shallow acceptor"}]}, "ground_state": {"method": "r²SCAN+rVV10", "program": "our DFT code", "energy_above_hull_meV_per_atom": 0, "magnetic_order": "none"}, "notes_on_the_results": {"notes": ["VASP then ran HSE06 on two of the defect's structures and on the perfect cell, with the atoms held. Those are the states that were stable in r²SCAN or might become so, and the hybrid hasn't tested any other charge. The valence-band top is the perfect cell's highest level, moved by r²SCAN's step from its k-point to the true top, and the gap of 2.3 eV is HSE06's by our DFT code. These values leave out spin–orbit coupling, which narrows the ground state's gap by 0.16 eV.", "As the Fermi level rises through the gap, the defect's charge goes from 0 to −1. (0/−1) is shallow: no deeper state of its hole was found, and a hydrogen-like model with a calculated band mass of 0.41 free-electron masses binds it by roughly 0.056 eV. No positive state was found to be stable in the gap.", "Counting from the valence-band top, the study from r²SCAN+rVV10's energies, in the same gap, has (0/−1) shallow, about 0.056 eV from the valence-band top by a hydrogen-like model.", "At a charge of −1, it has 2 Al at 1.85 Å and 2 Cu at 2.00 Å, where Te had 2 Cu at 2.57 Å and 2 Al at 2.63 Å, and lies 0.4 Å off the site, and 2 Cu atoms have moved 0.8 Å towards the defect's site.", "In HSE06 some of the charge is in a band at a charge of 0, so that state is left out.", "These further numbers aren't settled. A state at a charge of 0 isn't counted, since some of the charge is in a band. If it is counted, then by HSE06's own states, at 0 and −1, (0/−1) lies 0.04 eV above the valence-band top. The energy of so spread a hole depends on the cell. At its one k-point, the perfect crystal's highest filled level lies 0.18 eV below the valence-band top, and the hole gains up to 0.10 eV by exchange with itself."]}, "run_times": {"this_property": ["Our DFT code, r²SCAN single point, 2 runs (8 atoms): 8 s (75 k-points) and 12 s (200 k-points) on 4 vCPUs (AMD EPYC).", "Our DFT code, r²SCAN single point with band energies, 3 runs (8 atoms): from 6 s (5×5×5 k-mesh, bands at 4 k-points) to 10 s (75 k-points, bands at 49 k-points) on 4 vCPUs (AMD EPYC), summing to 23 s.", "Our DFT code, HSE06 single point with band energies (8 atoms, 75 k-points, bands at 4 k-points): 73 s on 16 vCPUs (AMD EPYC).", "Our DFT code, r²SCAN DFPT Γ-point phonons, permittivity and Born charges with their ground state (8 atoms, 75 k-points, 7×7×7 k-mesh for the density and further k-points of its own for the field's response): 46 s on 16 vCPUs (AMD EPYC).", "pydefect, finite-size charge corrections, 8 runs: 2 to 3 s each on 4 vCPUs, summing to 18 s.", "Its runs, timed or not, include those on the perfect crystal, and the semilocal search for the defect's structures."]}}